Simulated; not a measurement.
{"formula": "Y3Ni3Ir", "space_group": "Cmcm", "property": "Mössbauer parameters", "of": {"nucleus": "193Ir"}, "method": {"name": "r²SCAN", "program": "dft", "known_error": "These runs use's own PAW data, which differ from the ground state's."}, "notes": ["Spin–orbit coupling is left out, which can move the gradients at and beside Ir. In our tests it moved some heavy elements' by next to nothing, and Bi's in Bi₂Se₃ by over half."], "structure": {"cell": {"a": 4.224, "b": 9.614, "c": 12.836}, "sites": [["Y", "4c", 0, 0.0107, 0.25], ["Y", "8f", 0, 0.2794, 0.6011], ["Ni", "4c", 0, 0.3081, 0.25], ["Ni", "8f", 0, 0.4307, 0.0873], ["Ir", "4a", 0, 0, 0]], "relaxed_in": "r²SCAN", "starting_structure": "a calculated one from the Alexandria database"}, "values": {"sites": {"Ir": {"isomer_shift_mm_per_s": 1.48, "quadrupole_splitting_mm_per_s": 2.56, "Vzz_1e21_V_per_m2": 16.3, "asymmetry": 0.31, "Vzz_axis": "at 86° to its shortest bond (to Ni)"}}}, "ground_state": {"method": "r²SCAN", "program": "dft", "energy_above_hull_meV_per_atom": 57, "magnetic_order": "none"}, "notes_on_the_results": {"notes": ["The parameters are for atoms at rest. Velocities are for the γ ray of 73 keV. The splitting has the sign of eQVzz, for the ground level's tabulated quadrupole moment Q of +751 mb (Stone, IAEA, INDC(NDS)-0833, 2021).", "By Löwdin's projections in the DFT code, Ir's d orbitals hold 8.17 electrons, and dxy + dx²−y² − (dxz + dyz)/2 − dz² is −0.24, with z along the axis of Vzz. These counts move charge from anions to cations, so they compare only between sites with like neighbours, and to about 0.03 electron. A positive imbalance makes Vzz more positive, but uneven p orbitals, which aren't counted, often outweigh it.", "The isomer shift is against Ir metal, from the density at the nucleus by a straight line that is fitted to the measured shifts of 7 sites. So few sites make the known error itself unsure, and five of them are complex ions, which we calculated in salts of our own choice."]}, "run_times": {"this_property": ["r²SCAN single point with electric field gradients (14 atoms, 768 k-points): 2.9 min on 4 vCPUs (Intel Xeon).", "r²SCAN single point with electric field gradients on a coarser k-mesh as a check (14 atoms, 384 k-points): 56 s on 4 vCPUs (Intel Xeon).", "r²SCAN single point (14 atoms, 384 k-points): 15 s on 16 vCPUs (AMD EPYC).", "Together these used 19 vCPU-minutes."]}}